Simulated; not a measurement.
{"formula": "Mg2ZrZn", "space_group": "Pmmm", "property": "electric field gradients and quadrupole couplings", "method": {"name": "r²SCAN", "program": "dft", "known_error": "In our tests on 74 crystals, none a known magnet or with a U, 83 quadrupole couplings lay typically 10% from the measured ones, but small ones can be far off, and in four salts with nearly degenerate d orbitals Fe's Mössbauer splittings were mostly 1.6 to 3 times too large."}, "notes": ["The gradients are for atoms at rest. Vzz is the tensor's principal value of largest size. A coupling is the size of eQVzz/h, for the isotope's tabulated quadrupole moment Q (Stone, IAEA, INDC(NDS)-0833, 2021). A site's number counts its element's sites in the structure's order.", "The gradients are those of the magnetic state, whose order, uneven filling of the orbitals or slight distortion can give a site a gradient or an asymmetry that the structure's symmetry forbids. Where it makes a site's atoms differ, the largest is given. An NQR line leaves out the hyperfine field of that order, which would split it."], "caution": "Some of these results are doubtful; see the notes after them.", "values": {"sites": {"Mg1": {"Vzz_1e21_V_per_m2": 1.35, "asymmetry": 0.21, "isotope": "25Mg", "quadrupole_coupling_size_MHz": 6.51, "highest_NQR_line_MHz": 1.94}, "Mg2": {"Vzz_1e21_V_per_m2": 2.01, "asymmetry": 0.13, "isotope": "25Mg", "quadrupole_coupling_size_MHz": 9.68, "highest_NQR_line_MHz": 2.89}, "Zr": {"Vzz_1e21_V_per_m2": -5.27, "asymmetry": 0.93, "isotope": "91Zr", "quadrupole_coupling_size_MHz": 22.4, "highest_NQR_line_MHz": 6.0}, "Zn": {"Vzz_1e21_V_per_m2": -4.17, "asymmetry": 0.9, "Vzz_axis": "along b", "isotope": "67Zn", "quadrupole_coupling_size_MHz": 12.3, "highest_NQR_line_MHz": 3.31}}}, "structure": {"cell": {"a": 3.933, "b": 4.395, "c": 4.547}, "sites": [["Mg", "1a", 0, 0, 0], ["Mg", "1f", 0.5, 0.5, 0], ["Zr", "1d", 0.5, 0, 0.5], ["Zn", "1g", 0, 0.5, 0.5]], "relaxed_in": "r²SCAN", "starting_structure": "a calculated one from the Alexandria database"}, "ground_state": {"method": "r²SCAN", "program": "dft", "energy_above_hull_meV_per_atom": 80, "magnetic_order": "antiferromagnetic"}, "notes_on_the_results": {"notes": ["At Mg1, Mg2 and Zr, a coarser mesh of k-points may change the gradient by up to a quarter, or by 0.04 × 10²¹ V/m² where it is small.", "Where the asymmetry is near 1, Vzz's sign and axis say little.", "The remaining notes are on the crystal's structure and ground state.", "Only some starts reach its moments, and DFT often gives such a metal moments that the real one lacks, so this one's may not be real."]}, "run_times": {"this_property": ["r²SCAN single point with electric field gradients, 2 runs (8 atoms, spin-polarised): 39 s (11×11×11 k-mesh) and 1.7 min (14×14×14 k-mesh) on 16 vCPUs."]}}